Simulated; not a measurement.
{"formula": "Sn4SbAs5", "space_group": "I4/mmm", "property": "Bader charges", "method": {"name": "r²SCAN, with Bader's analysis of the density", "program": "our DFT code", "known_error": "In our tests on over 100 crystals, our DFT code's and VASP's mean charges of an element differed by 0.01 e in the median, and by about 0.3 e at most, in perchlorates, where our DFT code's match a calculation with all the electrons."}, "notes": ["Sites are numbered by element in the order of the structure's list, and are given only where an element's atoms differ by 0.05 e or more.", "A Bader charge is not an oxidation state: in a salt it's usually smaller, and in an alloy it also counts how the atoms share the space.", "Our own script averages the atoms' charges, and gives any maximum of the density on a bond between two like atoms of a non-metal or metalloid to those atoms.", "Electrons between the atoms, as in an electride, count as an atom's unless the density has a maximum there.", "The values leave out spin–orbit coupling."], "structure": {"cell": {"a": 4.08, "c": 28.746}, "sites": [["Sn", "4e", 0, 0, 0.2003], ["Sn", "4e", 0, 0, 0.3999], ["Sb", "2a", 0, 0, 0], ["As", "2b", 0, 0, 0.5], ["As", "4e", 0, 0, 0.1001], ["As", "4e", 0, 0, 0.2999]], "relaxed_in": "r²SCAN", "starting_structure": "a calculated one from the Alexandria database"}, "values": {"mean_charges_e": {"Sn": 0.74, "Sb": 0.48, "As": -0.69}, "charges_of_unlike_sites_e": {"As1": -0.55, "As2": -0.7, "As3": -0.74}, "mean_basin_volumes_Å3": {"Sn": 22.0, "Sb": 24.3, "As": 25.4}}, "ground_state": {"method": "r²SCAN", "program": "our DFT code", "energy_above_hull_meV_per_atom": 43, "magnetic_order": "none"}, "run_times": {"this_property": ["Our DFT code, r²SCAN single point with Bader charges (10 atoms, 400 k-points): 22 s on 4 vCPUs (AMD EPYC)."]}}